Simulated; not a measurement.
{"formula": "ZrGeTe", "space_group": "P4/nmm", "property": "optical response and colour of a metal", "method": {"name": "r²SCAN", "program": "dft", "known_error": "In our tests on 21 metals, its reflectance near 633 nm missed the measured one by 4 percentage points in the median, but by 19 to 28 in copper, TiN and AuAl₂, and in an earlier test by 38 in VN."}, "notes": ["The spectrum is that of independent particles, without local fields or spin–orbit coupling. The free electrons' damping isn't calculated, but taken as 0.1 eV. The transitions between bands are smeared by 0.1 eV, and their lifetimes, which would smooth peaks and dips, are left out.", "A reflectance is a flat surface's at normal incidence, and the colour is that of its mirror reflection in daylight. They and ε are means over polarisations. The film is free-standing and has that mean ε, and the sunlight is AM1.5G. The sphere is far smaller than the wavelength, and a value for a range is a mean over photon energy.", "Local fields would change ε most for light polarised perpendicular to its layers.", "The lowest plasmon is taken as the first energy at which ε₁ rises through zero with an ε₂ under 2, or under 5 if that zero is sharp. The strongest peak of energy loss can lie far higher. Over 8 eV ε₁ often grazes zero, so the plasmon can be many eV wide, and another zero could have counted. Its energy hasn't been tested against measurement."], "caution": "The crystal's structure or ground state is in some doubt; see the notes after the results.", "structure": {"origin_choice": 2, "cell": {"a": 3.764, "c": 10.111}, "sites": [["Zr", "2c", 0.25, 0.25, 0.2137], ["Ge", "2a", 0.75, 0.25, 0], ["Te", "2c", 0.25, 0.25, 0.6562]], "relaxed_in": "r²SCAN", "starting_structure": "a measured one from the Crystallography Open Database"}, "values": {"unscreened_plasma_energy_of_free_electrons_eV": 3.44, "least_unscreened_plasma_energy_over_polarisations_eV": 1.19, "polarisation_of_plasmon_and_onset": "across c", "lowest_plasmon_eV": 17.58, "interband_onset_eV": null, "reflectance_percent": {"450 nm": 43, "550 nm": 40, "633 nm": 37, "650 nm": 36}, "permittivity_at_633_nm": {"ε1": 12, "ε2": 9.2}, "interband_ε2": {"0.5 eV": 36, "0.75 eV": 9.7, "1 eV": 5.7, "1.25 eV": 7.3, "1.5 eV": 7.5, "2 eV": 9.3, "3 eV": 13, "5 eV": 12}, "colour_CIELAB": {"L*": 70, "a*": -3, "b*": -4, "C*": 4}, "sunlight_absorbed_by_an_opaque_piece_percent": 57, "daylight_through_a_10_nm_film_percent": 33, "width_of_hyperbolic_range_eV": 0.34, "absorption_of_a_small_sphere_in_water_um2_per_um3": {"400 to 700 nm": 9.5, "700 to 1350 nm": 8.0}, "mean_interband_ε2_from_800_to_2500_nm": 10}, "ground_state": {"method": "r²SCAN", "program": "dft", "energy_above_hull_meV_per_atom": 0, "magnetic_order": "none"}, "notes_on_the_results": {"notes": ["The free electrons' plasma energy is 3.44 eV (4.1 across c and 1.2 along c). The plasmon is given for light polarised across c, where the crystal conducts best. That polarisation's ε₁ first rises through zero at 1.22 eV, but with an ε₂ of 8.0 that is too damped to count as a plasmon. The lowest zero that is sharp, or has little loss, is the plasmon at 17.58 eV.", "Up to 8 eV, the mean ε₂ of the transitions between bands has a local peak of 16 at 4.5 eV. For light polarised across c, the ε₂ of the transitions between bands is already over 1 at 0.3 eV, the lowest energy that is looked at, so no onset is given. A clear window, in which it stays under 1 just above the plasmon, is looked for only where the plasmon lies under 5 eV.", "Between 0.5 and 5 eV, a small sphere of it in water absorbs with its most prominent peak at 1.12 eV, where its cross-section for each volume is 11 μm² per μm³ and ε is −3.1 + 7.6i for the polarisation that absorbs most. By 5 eV that cross-section has risen further, to 45. The sphere's plasmon needs ε₁ near −3.5 and a small ε₂.", "From 0.68 eV to 1.02 eV the crystal is hyperbolic: ε₁ is negative for one polarisation and positive for another, and in both larger in size than ε₂. The loss matters least at 0.81 eV, where ε is −24 + 13i across c and 11 + 5.4i along c. Its lower end is set by the positive ε₁, where ε is 7.8 + 7.8i along c. Its upper end is set by the negative ε₁, where ε is −7.6 + 7.6i across c.", "The remaining notes are on the crystal's structure and ground state.", "The crystal's relaxation moved far from the starting structure.", "Its volume ends 11% larger and its cell's c ends 18% longer than in the measured structure from which it began, which is beyond the usual error."]}, "run_times": {"this_property": ["r²SCAN single point with independent-particle optics (6 atoms, 384 k-points, 51 empty bands): 7.1 min on 4 vCPUs (AMD EPYC)."]}}